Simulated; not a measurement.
{"formula": "Ca2Fe3Al9", "space_group": "C2/c", "property": "electric field gradients and quadrupole couplings", "method": {"name": "r²SCAN", "program": "dft", "known_error": "In our tests on 74 crystals, none a known magnet or with a U, 83 quadrupole couplings lay typically 10% from the measured ones, but small ones can be far off, and in four salts with nearly degenerate d orbitals Fe's Mössbauer splittings were mostly 1.6 to 3 times too large."}, "notes": ["The gradients are for atoms at rest. Vzz is the tensor's principal value of largest size. A coupling is the size of eQVzz/h, for the isotope's tabulated quadrupole moment Q (Stone, IAEA, INDC(NDS)-0833, 2021). A site's number counts its element's sites in the structure's order.", "The gradients are those of the magnetic state, whose order, uneven filling of the orbitals or slight distortion can give a site a gradient or an asymmetry that the structure's symmetry forbids. Where it makes a site's atoms differ, the largest is given. An NQR line leaves out the hyperfine field of that order, which would split it.", "The remaining notes are on the crystal's structure and ground state.", "r²SCAN puts the magnetic metals Cr, Fe and Co too low in energy beside many of their compounds, so one that has been made can seem unstable, most of all where that element is among its competing phases.", "r²SCAN can give a metal moments that are too large, or that the real one lacks, and can choose the wrong order."], "caution": "Some of these results are doubtful; see the notes after them.", "structure": {"cell": {"a": 13.032, "b": 7.461, "c": 10.588, "beta": 114.17}, "sites": [["Ca", "8f", 0.1693, 0.082, 0.2496], ["Fe", "4c", 0.25, 0.25, 0], ["Fe", "8f", 0.0854, 0.2427, 0.5018], ["Al", "4e", 0, 0.3683, 0.25], ["Al", "8f", 0.0622, 0.0893, 0.933], ["Al", "8f", 0.0969, 0.4176, 0.0482], ["Al", "8f", 0.1043, 0.3148, 0.7494], ["Al", "8f", 0.2241, 0.4205, 0.4354]], "relaxed_in": "r²SCAN", "starting_structure": "a calculated one from the Alexandria database"}, "values": {"sites": {"Ca": {"Vzz_1e21_V_per_m2": -0.76, "asymmetry": 0.56, "isotope": "43Ca", "quadrupole_coupling_size_MHz": 0.75, "highest_NQR_line_MHz": 0.155}, "Fe1": {"Vzz_1e21_V_per_m2": -3.35, "asymmetry": 0.48}, "Fe2": {"Vzz_1e21_V_per_m2": 2.04, "asymmetry": 0.39}, "Al1": {"Vzz_1e21_V_per_m2": 1.49, "asymmetry": 0.92, "Vzz_axis": "at 84° to its shortest bond (to Fe)", "isotope": "27Al", "quadrupole_coupling_size_MHz": 5.27, "highest_NQR_line_MHz": 1.41}, "Al2": {"Vzz_1e21_V_per_m2": 2.33, "asymmetry": 0.29, "Vzz_axis": "at 77° to its shortest bond (to Fe)", "isotope": "27Al", "quadrupole_coupling_size_MHz": 8.27, "highest_NQR_line_MHz": 2.44}, "Al3": {"Vzz_1e21_V_per_m2": 3.93, "asymmetry": 0.09, "Vzz_axis": "at 81° to its shortest bond (to Fe)", "isotope": "27Al", "quadrupole_coupling_size_MHz": 13.9, "highest_NQR_line_MHz": 4.17}, "Al4": {"Vzz_1e21_V_per_m2": 1.57, "asymmetry": 0.8, "Vzz_axis": "at 88° to its shortest bond (to Fe)", "isotope": "27Al", "quadrupole_coupling_size_MHz": 5.55, "highest_NQR_line_MHz": 1.52}, "Al5": {"Vzz_1e21_V_per_m2": 2.28, "asymmetry": 0.36, "Vzz_axis": "at 79° to its shortest bond (to Fe)", "isotope": "27Al", "quadrupole_coupling_size_MHz": 8.09, "highest_NQR_line_MHz": 2.37}}}, "ground_state": {"method": "r²SCAN", "program": "dft", "energy_above_hull_meV_per_atom": 97, "magnetic_order": "ferrimagnetic"}, "notes_on_the_results": {"notes": ["By Löwdin's projections, Al2's p orbital along the axis of Vzz holds 0.71 electrons, and the two across it 0.82 each on average; Al3's p orbital along the axis of Vzz holds 0.60 electrons, and the two across it 0.82 each on average; Al5's p orbital along the axis of Vzz holds 0.71 electrons, and the two across it 0.82 each on average. These counts move charge from anions to cations, so they compare only between sites with like neighbours, and to about 0.03 electron. In our tests such counts followed large changes of a gradient, but not always those of about 10%.", "At Ca, Fe1 and Fe2, a coarser mesh of k-points may change the gradient by up to a quarter, or by 0.04 × 10²¹ V/m² where it is small.", "Where the asymmetry is near 1, Vzz's sign and axis say little."]}, "run_times": {"this_property": ["r²SCAN single point with electric field gradients, 2 runs (28 atoms, spin-polarised): 71 s (240 k-points) and 2.5 min (144 k-points) on 16 vCPUs.", "r²SCAN single point (28 atoms, 192 k-points, spin-polarised): 2.6 min on 16 vCPUs (Intel Xeon).", "Together these used 1.7 vCPU-hours."]}}